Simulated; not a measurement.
{"formula": "Na2Se", "space_group": "Fm-3m", "property": "point defect", "of": {"defect": "Se vacancy"}, "method": {"name": "r²SCAN+rVV10 supercell at one k-point, searched from several starting structures in PBEsol, corrected for its size, and set against HSE06's band edges", "program": "VASP 6.6.1, with our DFT code for the band edges and the permittivity, and pydefect 0.10.1 for the correction", "known_error": "Seven anion vacancies' levels were 0.6 eV from measured ones on average; formation energies were 0.5 eV off for Schottky and Frenkel pairs, nearly all in halides, and a like calculation of neutral oxygen vacancies was 0.8 eV off."}, "notes": ["Charges from +2 to 0 were calculated, in a supercell of 48 atoms whose images lie 11.7 Å apart. There, at one mean-value k-point, away from Γ, VASP relaxed six defect structures with PBEsol, and then, with r²SCAN+rVV10, the best at each charge that the defect held. A relaxation stops, often at its first step in the second functional, once it is predicted to gain under 4 meV more in the first or 8 meV in the second, and that gain is counted. One that runs out of steps may have up to 50 meV left. The size correction (after Kumagai and Oba) uses a static permittivity of 6.3.", "The remaining notes are on the crystal's structure and ground state.", "The gap in r²SCAN+rVV10 is typically 20 to 30% too narrow, by our tests."], "caution": "Some of these results are doubtful; see the notes after them.", "structure": {"cell": {"a": 6.751}, "sites": [["Na", "8c", 0.25, 0.25, 0.25], ["Se", "4a", 0, 0, 0]], "relaxed_in": "r²SCAN+rVV10", "starting_structure": "a measured one from the Crystallography Open Database"}, "values": {"host_band_gap_eV": 3.04, "stable_charges": [2, 1, 0], "further_charges_may_be_stable": true, "transition_levels": [{"charges": "+2/+1", "above_valence_band_eV": 1.25, "below_conduction_band_eV": 1.79}, {"charges": "+1/0", "above_valence_band_eV": 2.32, "below_conduction_band_eV": 0.73}], "formation_energy_with_fermi_level_at_valence_band_top_eV": {"+2": -2.81, "+1": -1.56, "0": 0.76}, "formation_energy_with_fermi_level_in_mid_gap_eV": -0.03, "growth_for_these_energies": {"favours_the_defect": "most", "chemical_potentials_from_elements_at_0_K_eV": {"Se": -3.76}, "in_equilibrium_with": ["elemental Na"]}, "opposite_growth": {"chemical_potentials_from_elements_at_0_K_eV": {"Se": -0.19}, "in_equilibrium_with": ["solid Na₂Se₂ from the Materials Project"], "adds_to_formation_energy_eV": 3.57}, "unpaired_electrons": {"+2": 0, "+1": 1, "0": 0}, "capture_of_a_carrier": {"charge_before": 2, "captures": "electron", "zero_phonon_line_eV": 1.79, "relaxation_energy_eV": 0.67, "mean_phonon_energy_meV": 18, "huang_rhys_factor": 37.3, "classical_barrier_to_nonradiative_capture_eV": 0.47, "emission_peak_if_radiative_eV": 1.12, "emission_width_at_300_K_eV": 0.45}}, "ground_state": {"method": "r²SCAN+rVV10", "program": "our DFT code", "energy_above_hull_meV_per_atom": 0, "magnetic_order": "none"}, "notes_on_the_results": {"notes": ["Aligned by the mean electrostatic potential, HSE06's valence-band top lies 0.33 eV below r²SCAN+rVV10's, and its conduction-band bottom 0.06 eV above r²SCAN+rVV10's, whose gap is 2.65 eV with the supercell's settings. Unless it is said below, a deep level stays put while those edges move, so its depth changes by that edge's shift.", "At a charge of +2, its 8 nearest Na (at first 2.92 Å away) move about 0.45 Å outwards. At a charge of +1, with one unpaired electron, its 8 nearest Na (at first 2.92 Å away) move about 0.2 Å outwards. At a charge of 0, its 8 nearest Na (at first 2.92 Å away) move by under 0.05 Å on average.", "At a charge of +2 the defect can capture an electron from the conduction-band bottom, which frees 1.79 eV. The atoms then move, by 3.2 amu^½ Å in mass-weighted distance, and give 0.67 eV to phonons, so the emission peaks at 1.12 eV. Of that relaxation, 0.25 eV is the correction for the cell's size, mostly for the ions' polarisation beyond it. The motion and its forces are only those within the cell. By the forces that set off that motion, the phonons' mean energy is 18 meV, and so the Huang–Rhys factor is 37. That makes the band 0.26 eV wide at half its height in the cold, and 0.45 eV at 300 K. The two states' parabolas cross 0.47 eV up, which is the classical barrier to capture without light. Any error in HSE06's gap passes into these energies. Stiff modes rule the phonons' mean energy, so the Huang–Rhys factor is a lower bound. In our tests in GaN, this method's emission peaks were 0.15 to 0.9 eV too low.", "No run was made at a negative charge, since the search stops where PBEsol shows no level of the defect's own for more electrons, so such a state isn't ruled out.", "With the Fermi level less than 1.56 eV above the valence-band top its energy is below zero, so it would form until it had pushed the Fermi level back.", "HSE06 often makes so wide a gap too narrow, by a few tenths of an eV or, in the widest, by over 2 eV, so levels may lie further from one edge or both than is given, and one just inside the true gap may be missed. The edges' error also passes into the formation energies of charged states, and of those with a shallow or localised carrier.", "The remaining notes are on the crystal's structure and ground state.", "Learned potentials relaxed some other structures of this formula and put them higher, and DFT didn't calculate them, so one may still be lower."]}, "run_times": {"this_property": ["Our DFT code, r²SCAN single point, 2 runs (3 atoms): 4 s (5×5×5 k-mesh) and 5 s (8×8×8 k-mesh) on 4 vCPUs (AMD EPYC).", "Our DFT code, r²SCAN single point with band energies, 2 runs (3 atoms, 5×5×5 k-mesh): 5 s (bands at 9 k-points) and 6 s (bands at 47 k-points) on 4 vCPUs (AMD EPYC).", "Our DFT code, HSE06 single point with band energies (3 atoms, 5×5×5 k-mesh, bands at 1 k-point): 8 s on 16 vCPUs (AMD EPYC).", "Our DFT code, r²SCAN single point with band energies (3 atoms, 6×6×6 k-mesh, bands at 4 k-points): 6 s on 4 vCPUs (AMD EPYC).", "Our DFT code, r²SCAN DFPT Γ-point phonons, permittivity and Born charges with their ground state (3 atoms, 6×6×6 k-mesh, further k-points of its own for the field's response): 21 s on 4 vCPUs (AMD EPYC).", "pydefect, finite-size charge corrections, 8 runs: 2 s each on 4 vCPUs, summing to 16 s.", "Its runs, timed or not, include those on the perfect crystal, and any on an element, but not those behind its hull of competing phases."]}}